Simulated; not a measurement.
{"formula": "VCoPt2", "space_group": "P4/mmm", "property": "Bader charges", "method": {"name": "r²SCAN, with Bader's analysis of the density", "program": "our DFT code", "known_error": "In our tests on over 100 crystals, our DFT code's and VASP's mean charges of an element differed by 0.01 e in the median, and by about 0.3 e at most, in perchlorates, where our DFT code's match a calculation with all the electrons."}, "notes": ["A Bader charge is not an oxidation state: in a salt it's usually smaller, and in an alloy it also counts how the atoms share the space.", "Our own script averages the atoms' charges, and gives any maximum of the density on a bond between two like atoms of a non-metal or metalloid to those atoms.", "Electrons between the atoms, as in an electride, count as an atom's unless the density has a maximum there.", "The values leave out spin–orbit coupling.", "The remaining notes are on the crystal's structure and ground state.", "r²SCAN puts the magnetic metals Cr, Fe and Co too low in energy beside many of their compounds, so one that has been made can seem unstable, most of all where that element is among its competing phases.", "r²SCAN can give a metal moments that are too large, or that the real one lacks, and can choose the wrong order."], "values": {"mean_charges_e": {"V": 1.3, "Co": 0.32, "Pt": -0.81}, "mean_basin_volumes_Å3": {"V": 9.2, "Co": 10.8, "Pt": 17.5}}, "structure": {"cell": {"a": 3.82, "c": 3.778}, "sites": [["V", "1a", 0, 0, 0], ["Co", "1c", 0.5, 0.5, 0], ["Pt", "2e", 0, 0.5, 0.5]], "relaxed_in": "r²SCAN", "starting_structure": "a calculated one from the Alexandria database"}, "ground_state": {"method": "r²SCAN", "program": "our DFT code", "energy_above_hull_meV_per_atom": 30, "magnetic_order": "ferrimagnetic"}, "run_times": {"this_property": ["Our DFT code, r²SCAN single point with Bader charges (4 atoms, 3,744 k-points, spin-polarised): 2.0 min on 4 vCPUs (AMD EPYC)."]}}